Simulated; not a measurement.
{"subject": "Diffusion of one Cr adatom on bare GaAs(110)", "series": ["Adatoms on bare GaAs(110), in which the adatom changes", "Cr adatoms on bare faces of compounds and semiconductors, in which the substrate changes"], "substrate": "The cell has Ga₃₀As₃₀ and one adatom, in 11.98 × 11.30 Å at 90°, and is 24.0 Å high. The slab was cut from the bulk crystal, with 5 atomic layers and a bare, relaxed back. The lowest 2 are held. Its lattice constants are r²SCAN+rVV10's. The clean slab was relaxed in each semilocal method, also from one random shake, which found nothing lower by over 0.02 eV.", "method": {"r²SCAN+rVV10": "Plane-wave PAW in the DFT code, with a cutoff of 510 eV (the middle of a smooth one), 2 × 2 k-points shifted off Γ, Gaussian smearing of 0.01 eV extrapolated to zero, and a dipole correction. Spin is collinear, with a free moment. Each site and saddle is converged to 0.03 eV/Å on DFT's own forces, and each saddle's DFT curvature along its path is negative or nearly zero, unless a doubt says otherwise. Forces had an SCF tolerance of 1e-6 eV an atom, which is looser than the default. Each energy had the default, and the program's search for lower electronic states.", "rev-vdW-DF2": "Converged in the same way in the same cell, with a cutoff of 420 eV. Its points began at r²SCAN+rVV10's, and it had no search of its own for other sites or paths.", "PBEsol": "Converged in the same way in the same cell, with a cutoff of 420 eV. r²SCAN+rVV10's points didn't give its barriers, so it had a search of its own, from those paths.", "HSE06+D3(BJ)": "Single points on r²SCAN+rVV10's structures, at 420 eV, with the search for lower electronic states. D3 has its published weights, under which its coefficients can jump along a path, so the barriers are HSE06's without it. Only each route's highest saddle was repeated.", "search": "The learned potential PET-OMat-S v1.0.0, corrected to this case's 100 r²SCAN+rVV10 points, proposed the structures. From 16 unlike places it found 5 sites and traced 13 paths between sites. Exchange with the surface's atoms isn't covered. Every energy here is DFT's, but which sites a saddle joins, and the stability of each point in other directions, rest on that corrected potential. One more round let routes stop at minima beneath the surface that lie above the lowest site, and gave no clearly lower route on the corrected potential.", "left_out": "The energies have no zero-point or thermal part, and no spin–orbit coupling. The cell is neutral, and the surface has no defects but those named."}, "known_errors": ["Against 87 measured barriers on flat faces, mostly of metals, r²SCAN+rVV10's median error is 26% (0.08 eV), more often too high than too low, which misses our mark of 20%. Between cases that share an adatom or a substrate and differ by over 0.1 eV, it has the right order in 169 of 186 pairs, with a mean error of 47% of the mean difference. The measurements have errors too, and those of different laboratories sometimes differ severalfold. Only 9 of them aren't on metals (Ge(001), Si(001), TiO2(110), graphene), and there the median error is 31% (0.09 eV), or 26% in PBEsol.", "Against 26 measured adsorption energies of metal atoms, nearly all on metals, r²SCAN+rVV10's median error is 26% (0.53 eV; always guessing the measured median gives 15%), and it binds too strongly in 21. That misses our mark of 10%.", "A harder search from other starts, begun on another potential, was made for 19 random cases of this sort (4 slower ones, on the less symmetric faces above all, had not ended, and may do worse). It changed 1 of 18 barriers by over 0.03 eV (+0.12 eV), and 3 more had a value in only one of the searches. Rearranged structures are only met by chance, and it met one over 0.1 eV below the usual search's lowest in 4 of those cases. In one its lowest site was 0.1 eV (3%) lower.", "Thicker or wider slabs of this sort weren't tried with an adatom."], "meanings": "An adsorption energy is from the clean slab and the free atom, and is negative where the atom binds. A barrier for hopping is the highest saddle on the lowest route that was found from the adatom's lowest site to a copy of it, less that site's energy. A structure counts as rearranged, and not as a site, if an atom of the slab has left its place, or if the adatom lies over 2 Å below where it would touch the slab from above (by covalent radii).", "doubts": ["Some of these results are doubtful; see the notes after them."], "energies_eV": {"barrier for hopping, in the easiest direction": {"r²SCAN+rVV10": 0.499, "rev-vdW-DF2": 0.573, "PBEsol": 0.64, "HSE06": 0.369}, "barrier for hopping, in any other direction": {"r²SCAN+rVV10": 1.248, "rev-vdW-DF2": 1.426, "PBEsol": 1.635, "HSE06": 0.933}, "adsorption energy": {"r²SCAN+rVV10": -2.257, "rev-vdW-DF2": -2.394, "PBEsol": -2.72, "HSE06+D3(BJ)": -2.146}}, "agreement_between_methods": ["The barrier for hopping spans 0.271 eV among these 4 methods, or 52% of their mean size.", "The adsorption energy spans 0.574 eV among these 4 methods, or 24% of their mean size.", "They agree on the sign of each energy that more than one of them gives."], "rates_per_second": {"about": "At 25, 100, 250 and 400 °C, for crossing one copy of that saddle from the site that its barrier counts from, by transition-state theory with no tunnelling or recrossing. Every method takes r²SCAN+rVV10's prefactors, which treat the adatom alone, on a held slab, as a quantum harmonic oscillator. The prefactors haven't been checked against measurements, and an error of 0.1 eV in a barrier changes a rate 49-fold at 25 °C and 5.6-fold at 400 °C.", "hopping, in the easiest direction": {"prefactor": "3.4e12, 3.4e12, 3.4e12, 3.4e12 (from vibrations of 3.2, 5.0 and 5.9 THz at the site, and 4.3 and 6.8 THz across the saddle)", "r²SCAN+rVV10": "1.2e4, 6.1e5, 5.2e7, 6.2e8", "rev-vdW-DF2": "7.0e2, 6.2e4, 1.0e7, 1.7e8", "PBEsol": "5.1e1, 7.7e3, 2.3e6, 5.4e7", "HSE06": "2.0e6, 3.5e7, 9.4e8, 5.8e9", "fastest_over_slowest": "3.8e4, 4.6e3, 4.1e2, 1.1e2"}, "hopping, in any other direction": {"prefactor": "1.4e13, 1.3e13, 1.3e13, 1.3e13 (from vibrations of 3.2, 5.0 and 5.9 THz at the site, and 1.8 and 4.1 THz across the saddle)", "r²SCAN+rVV10": "1.1e-8, 1.8e-4, 1.2e1, 5.9e3", "rev-vdW-DF2": "1.1e-11, 7.3e-7, 2.4e-1, 2.7e2", "PBEsol": "3.1e-15, 1.1e-9, 2.3e-3, 7.4e0", "HSE06": "2.3e-3, 3.3e0, 1.3e4, 1.3e6", "fastest_over_slowest": "7.3e11, 3.0e9, 5.8e6, 1.8e5"}}, "routes_in_r²SCAN+rVV10": {"barrier for hopping, in the easiest direction": "The route runs along the [1-10] chains. On the corrected potential the route has 3 moves, of 2.3, 2.3 and 0.1 Å, and advances by (-4.0, 0.0) Å. A move of under 0.3 Å is the surface's own rearrangement, such as a dimer's flip.", "barrier for hopping, in any other direction": "The route runs across the [1-10] chains. On the corrected potential the route has 3 moves, of 2.3, 1.9 and 3.9 Å, and advances by (0.0, -5.6) Å."}, "sites_and_saddles_in_r²SCAN+rVV10": {"lowest site": {"nearest_neighbours_A": "1 Ga at 2.48, 1 Ga at 2.68, 1 As at 2.71, 1 Ga at 2.71, 1 As at 2.75, 1 As at 2.76, 1 As at 2.80", "height_over_the_clean_slab's_outermost_atom_A": -0.32, "most_displaced_atom_of_the_slab": "Ga, by 0.80 Å", "adatom's_Bader_charge_e": 0.77, "adatom's_Hirshfeld_moment_muB": 3.91, "cell's_moment_muB": 4.0, "highest_filled_and_lowest_empty_level_at_the_sampled_k_points_from_the_vacuum_eV": {"r²SCAN+rVV10": [-4.89, -3.87], "HSE06+D3(BJ)": [-4.93, -3.67]}, "atoms_around_the_adatom_A": "Cr 0.00 0.00 0.00; Ga -2.14 1.21 0.31; Ga -0.02 -1.69 -2.08; As 0.05 2.69 0.36; Ga 2.14 1.65 -0.26; As 0.05 -2.74 0.20; As -1.96 -0.16 -1.93; As 2.03 -0.21 -1.92"}, "saddle of the hop in the easiest direction": {"energy_over_the_lowest_site_eV": 0.499, "nearest_neighbours_A": "1 Ga at 2.47, 2 As at 2.55, 1 Ga at 2.80", "height_over_the_clean_slab's_outermost_atom_A": 0.11, "most_displaced_atom_of_the_slab": "Ga, by 0.68 Å", "adatom's_Bader_charge_e": 0.74, "adatom's_Hirshfeld_moment_muB": 4.08, "cell's_moment_muB": 4.0, "highest_filled_and_lowest_empty_level_at_the_sampled_k_points_from_the_vacuum_eV": {"r²SCAN+rVV10": [-4.68, -3.97], "HSE06+D3(BJ)": [-4.76, -3.68]}, "adatom's_rough_share_of_the_motion_along_the_path": 0.91, "atoms_around_the_adatom_A": "Cr 0.00 0.00 0.00; Ga 1.12 2.20 -0.13; As -1.05 -2.31 -0.21; As 0.96 0.50 -2.31; Ga -1.03 -0.98 -2.41; As 2.91 -2.15 -0.11; Ga 1.01 -3.43 -0.81; As -1.00 3.56 -0.06; Ga -2.95 2.33 -0.73; Ga 2.92 -0.95 -2.29; As -3.02 0.47 -2.32"}, "saddle of the hop in another direction": {"energy_over_the_lowest_site_eV": 1.248, "nearest_neighbours_A": "1 Ga at 2.63, 1 As at 2.73", "height_over_the_clean_slab's_outermost_atom_A": 1.93, "most_displaced_atom_of_the_slab": "Ga, by 0.15 Å", "adatom's_Bader_charge_e": 0.35, "adatom's_Hirshfeld_moment_muB": 5.2, "cell's_moment_muB": 6.0, "highest_filled_and_lowest_empty_level_at_the_sampled_k_points_from_the_vacuum_eV": {"r²SCAN+rVV10": [-4.27, -3.53], "HSE06+D3(BJ)": [-4.22, -3.29]}, "adatom's_rough_share_of_the_motion_along_the_path": 0.98, "atoms_around_the_adatom_A": "Cr 0.00 0.00 0.00; Ga -0.67 0.08 -2.55; As 1.37 1.36 -1.94; As -2.62 1.39 -1.92; Ga 3.39 0.21 -2.60; As -0.63 -1.64 -4.21"}, "other site 1": {"energy_over_the_lowest_site_eV": 0.283, "nearest_neighbours_A": "1 Ga at 2.54, 1 As at 2.56, 2 As at 2.63", "height_over_the_clean_slab's_outermost_atom_A": 0.09, "most_displaced_atom_of_the_slab": "Ga, by 0.64 Å", "adatom's_Bader_charge_e": 0.76, "adatom's_Hirshfeld_moment_muB": 3.97, "cell's_moment_muB": 4.0, "highest_filled_and_lowest_empty_level_at_the_sampled_k_points_from_the_vacuum_eV": {"r²SCAN+rVV10": [-4.78, -3.96]}, "atoms_around_the_adatom_A": "Cr 0.00 0.00 0.00; Ga 0.00 2.54 -0.17; As 0.00 1.00 -2.35; As -1.97 -1.74 -0.14; As 1.97 -1.73 -0.14; Ga 0.00 -2.98 -0.79; Ga -1.98 -0.45 -2.33; Ga 1.98 -0.45 -2.33"}}, "in_the_other_searches": {"PBEsol": {"lowest site": {"nearest_neighbours_A": "1 Ga at 2.45, 1 Ga at 2.63, 2 As at 2.66, 1 Ga at 2.68, 1 As at 2.71, 1 As at 2.72", "size_of_the_adatom's_moment_muB": 3.54}, "saddle of the easiest hop": {"nearest_neighbours_A": "1 Ga at 2.46, 1 As at 2.48, 1 As at 2.51, 1 Ga at 2.71", "size_of_the_adatom's_moment_muB": 3.84}}}, "clean_surface": {"band_edges_on_a_Γ_centred_2x2_mesh_from_the_vacuum_eV": {"r²SCAN+rVV10": [-5.17, -4.16], "HSE06+D3(BJ)": [-5.33, -4.0]}, "the_same_at_the_k_points_of_the_adatom's_runs,_which_can_miss_the_edges": {"r²SCAN+rVV10": [-5.54, -3.85], "HSE06+D3(BJ)": [-5.7, -3.67]}}, "free_atom": {"moment_muB": {"r²SCAN+rVV10": 6.0, "rev-vdW-DF2": 6.0, "PBEsol": 6.0, "HSE06+D3(BJ)": 6.0}}, "notes_on_the_results": {"doubts": ["The search in r²SCAN+rVV10 and PBEsol ended with a site or path that DFT hadn't converged and that might change a barrier.", "In PBEsol the routes are those of an earlier round of the search. The last round's corrected potential lost one of them, or put its site or top at a point that DFT hadn't converged, within 0.1 eV.", "At the lowest site the atom lies within the top layers, with six or more of their atoms around it, so it is no ordinary adatom.", "In r²SCAN+rVV10, rev-vdW-DF2 and HSE06+D3(BJ) the spin differs between a site and its saddle. The barrier assumes that it changes freely, and a crossing of the two states elsewhere on the path could lie higher."]}, "run_times": ["r²SCAN+rVV10 relaxation of a clean slab (60 atoms): 88 s on 16 vCPUs (AMD EPYC).", "search for sites and paths on the learned potential PET-OMat-S v1.0.0 (61 atoms): 226 s on 8 vCPUs (Intel Xeon).", "r²SCAN+rVV10 single points that steer the search in the DFT code, 16 runs (61 atoms): 19 to 26 s each on one H100.", "search for sites and paths on the learned potential PET-OMat-S v1.0.0, corrected to the DFT points so far, 15 runs (61 atoms): 139 to 619 s each on 8 vCPUs (AMD EPYC, Intel Xeon).", "r²SCAN+rVV10 points that settle a minimum, and its search for lower states, in the DFT code, 4 runs (61 atoms): 44 to 78 s each on one H100.", "r²SCAN+rVV10 points that settle a saddle, and its search for lower states, in the DFT code, 5 runs (61 atoms): 41 to 211 s each on one H100.", "r²SCAN+rVV10 single point of a clean slab, with the search for lower states, in the DFT code (60 atoms): 128 s on 16 vCPUs (AMD EPYC).", "r²SCAN+rVV10 states of a free atom in the DFT code (1 atoms): 31 s on 8 vCPUs (AMD EPYC).", "r²SCAN+rVV10 single point of a clean slab, for its band edges, in the DFT code (60 atoms): 7 s on one H200.", "r²SCAN+rVV10 single points for the adatom's vibrations in the DFT code, 3 runs (61 atoms): 30 to 32 s each on one H100.", "rev-vdW-DF2 relaxation of a clean slab, 2 runs (60 atoms): 38 to 86 s each on 16 vCPUs (AMD EPYC, Intel Xeon).", "rev-vdW-DF2 single point of a clean slab, with the search for lower states, in the DFT code (60 atoms): 60 s on 16 vCPUs (AMD EPYC).", "rev-vdW-DF2 states of a free atom in the DFT code (1 atoms): 19 s on 8 vCPUs (AMD EPYC).", "rev-vdW-DF2 points that settle a minimum, and its search for lower states, in the DFT code, 2 runs (61 atoms): 29 to 32 s each on one H100.", "rev-vdW-DF2 points that settle a saddle, and its search for lower states, in the DFT code, 2 runs (61 atoms): 38 to 56 s each on one H100.", "PBEsol relaxation of a clean slab, 2 runs (60 atoms): 19 to 67 s each on 16 vCPUs (AMD EPYC, Intel Xeon).", "PBEsol single point of a clean slab, with the search for lower states, in the DFT code (60 atoms): 86 s on 16 vCPUs (Intel Xeon).", "PBEsol states of a free atom in the DFT code (1 atoms): 10 s on 8 vCPUs (AMD EPYC).", "PBEsol points that settle a minimum, and its search for lower states, in the DFT code, 3 runs (61 atoms): 30 to 74 s each on one H100.", "PBEsol points that settle a saddle, and its search for lower states, in the DFT code, 10 runs (61 atoms): 28 to 149 s each on one H100.", "PBEsol single points that steer the search in the DFT code, 6 runs (61 atoms): 11 to 20 s each on one H100.", "HSE06+D3(BJ) single point of a clean slab, with the search for lower states, in the DFT code (60 atoms): 33 s on one H200.", "HSE06+D3(BJ) states of a free atom in the DFT code (1 atoms): 38 s on 8 vCPUs (AMD EPYC 9755).", "HSE06+D3(BJ) single point of a clean slab, for its band edges, in the DFT code (60 atoms): 12 s on one H200.", "HSE06+D3(BJ) single points, with the search for lower states, in the DFT code (61 atoms): 106 s on one H100."]}